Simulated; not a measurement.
{"formula": "Y3Ni8Rh", "space_group": "R-3m", "property": "magnetic moments under pressure", "method": {"name": "r²SCAN, from cells of slightly less and more volume with the shape and atoms relaxed, at 0 K", "program": "dft", "known_error": "In our tests of r²SCAN on three strongly magnetic metals, the net moment's fall with pressure was within 12% of the measured one in two of them, but three times too small in YFe₂, and in 29 crystals whose d ln m/d ln V was 1 or more, another meta-GGA found no magnetic order in half, and typically differed by a factor of two in the rest."}, "caution": "The crystal's structure or ground state is in some doubt; see the notes after the results.", "structure": {"cell": {"a": 4.923, "c": 24.822}, "sites": [["Y", "3a", 0, 0, 0], ["Y", "6c", 0, 0, 0.1375], ["Ni", "6c", 0, 0, 0.3335], ["Ni", "18h", 0.1654, 0.8346, 0.2547], ["Rh", "3b", 0, 0, 0.5]], "relaxed_in": "r²SCAN", "starting_structure": "a guess, made by putting other elements into another crystal's structure, and relaxing or resizing it with learned potentials"}, "values": {"log_moment_slope_with_log_volume": 2.23, "hydrostatic_bulk_modulus_GPa": 147}, "ground_state": {"method": "r²SCAN", "program": "dft", "energy_above_hull_meV_per_atom": 5, "magnetic_order": "ferromagnetic", "kind_of_order_is_decided_in_this_method": false}, "notes_on_the_results": {"notes": ["With 2% less and more volume (steps of 0.02 in ln V), and the shape and atoms relaxed, in the same magnetic order, the pressure changes by +3.07 and −2.80 GPa, which is a bulk modulus of 147 GPa. Each 1% of volume changes a by 0.32% and c by 0.36%.", "The integral of the spin density's size, which is 0.32 μB per atom, changes by −4.38% when squeezed and by +4.55% when stretched, so d ln m/d ln V is 2.23. The net moment changes by −0.081 and +0.085 μB per formula unit.", "The remaining notes are on the crystal's structure and ground state.", "The magnetic order is undecided, since the lowest states are too close to rank with confidence. DFT often gives a metal weak moments that the real one lacks, so this one's may not be real."]}, "run_times": {"this_property": ["r²SCAN relaxation in a fixed cell, 5 runs (12 atoms, 500 k-points, spin-polarised): from 9 s (1 step) to 58 s (4 steps) on 16 vCPUs, summing to 2.9 min."]}}